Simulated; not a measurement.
{"property": "capture of carriers at a defect's level", "host": "bixbyite Y₂O₃", "formula": "Y2O3", "space_group": "Ia-3", "defect": "Ni on a site of Y", "symbol": "Ni_Y", "level": "(+2/+1)", "lies_on": "site 1 of Y's 2 kinds (6 O at a mean 2.28 Å in the crystal)", "series": ["Capture at the levels of Ni_Y in bixbyite Y₂O₃", "Capture at the (+2/+1) level of Ni_Y in bixbyite Y₂O₃, alone and with a neighbouring defect", "Capture at the (+2/+1) level of defects on a site of Y in bixbyite Y₂O₃", "Capture at the (+2/+1) level of Ni on a cation's site, in several hosts"], "method": "Every value is calculated by DFT, and not measured, in our plane-wave PAW DFT code. Each is under its method's name: the screened hybrid HSE06; DD-r²SCAN, which is r²SCAN with a share of 1/ε∞ = 0.267 of unscreened exact exchange; the middle-range hybrid HISS; or plain r²SCAN, whose gap is too narrow. The cell has 160 sites, on r²SCAN's lattice, with one mean-value k-point and smooth cutoffs centred on 510 eV (HSE06 and HISS) and 540 eV (DD-r²SCAN and r²SCAN). Each charge's start came from a search of many sites, shapes and spins in r²SCAN and HSE06. HSE06 relaxed those starts. To find two states that a downhill path joins, one charge's structure is then given the other charge and relaxed. Each method relaxed both states at those spins, and followed each along the line through the minima, with closed shells kept unpolarised. Lower electronic states were searched for at both minima's structures, and not at the other points. The points take a looser SCF tolerance than the default, which moved a test's energy by under 0.2 meV. Where the carrier leaves its orbital on the defect, the difference of the two curves is extended as a straight line. Levels have Kumagai and Oba's correction (Phys. Rev. B 89, 195205), and count from that method's own band edges. The ions beyond the cell are added, as a second vibration that a point charge displaces, to the relaxation energies, Huang–Rhys factors, light, barriers and cross-sections. Cross-sections follow Alkauskas, Yan and Van de Walle (Phys. Rev. B 90, 075202), on each method's anharmonic curves. All take HSE06's electron–phonon coupling with the bands within 26 meV of the edge, uncorrected for the cell's charge, and a point charge's Sommerfeld factor at HSE06's harmonic mean mass. That analysis is by our own code. There is no spin–orbit coupling, dispersion term, vibrational entropy or narrowing of the gap by vibrations.", "lab_check": {"result": "This kind missed most of the marks that were set before it was compared with measurements. Only its levels passed. The figures are HSE06's, mostly for Si, Ge and GaN, and no gate oxide or silicon nitride was checked.", "levels": "Passed in HSE06 and DD-r²SCAN, and missed in the other two. 55 of 57 were found, and missed by 0.13 eV on average (10% of the gap), and by up to 0.67. DD-r²SCAN's missed by 0.13, HISS's by 0.18 and r²SCAN's by 0.28. Differences within a host missed by 0.14 eV, which is 90% of their mean size, though those over 0.2 eV had the right sign in 93% of pairs. The only three in oxides (Ga₂O₃ and ZnO) were all about 0.4 eV too shallow (34 to 71% of their depth). HSE06's gaps of GaN and AlN are 8% too narrow, and the other hybrids' 5 to 16% too wide. Oxides' gaps may be further off.", "relaxation_energies": "Missed. 20 were too large by 0.17 eV on average (53% of the measured mean), as an offset and not a factor, and the other hybrids' were larger still. In GaN about 0.07 eV of that comes from how the measured ones are defined. Changes within a host were good to 28%, and those over 0.1 eV had the right sign in 96% of pairs. Ten phonon energies were 37% too low, largely as they leave out the ions beyond the cell.", "light": "Missed. All 16 energies were too low, by 0.45 eV on average (17%; DD-r²SCAN's missed by 12% and HISS's by 11%) and by up to 1.3 in ZnO, though changes over 0.2 eV within a host all had the right sign. Ten widths in GaN were within 11% on average, but their order was unreliable.", "cross_sections": "Missed badly. 30 of 44 got a value. The 16 that release under three times their relaxation energy were off by a median factor of 10, and by up to 10⁵. The other 14 were off by a median factor of about 6,000, and by up to 10¹⁰ or more, nearly all too low, as were all 7 at attractive centres.", "barriers": "Missed. The cross-sections' own had a value for only 11, which missed by 0.02 eV on average, or as much as their size. Of the 16 classical barriers on the curves, 8 were under 0.1 eV, and the rest were 0.12 to 2.3 eV. So a high barrier or a small cross-section here doesn't show that the real capture is slow."}, "known_error": "A random sample, of 69 levels of 25 defects, was repeated in HSE06 in a cell about twice as large, at one k-point. In gaps over 2 eV the levels moved by 0.3% of the gap on average, the relaxation energies by 1.5% of their mean and the barriers by 5% of theirs. In narrower gaps those were 1.3%, 7% and 27%, the last mostly in a few cases. Cross-sections typically moved under twofold, but at worst by over 10⁵ (in Ge). By the later, fuller set of those repeats, about one in nine distances between the minima, and one in seven Huang–Rhys factors, moved by 10% or more. Searching 26 crossings in all coordinates changed their barriers by about 20% of their mean, and lowered 5 by over 0.1 eV. In a small cell, VASP's HSE06 repeated 172 sums of the two relaxation energies to 0.3% of their mean in the wider gaps, and to 0.5% in the narrower. In one more it ended in another electronic state, and was 55% higher. A barrier that rests on an extended curve is rough. Searching 47 defects again, with three times the random moves, found a state that was over 0.1 eV lower at 5 of their 154 stable charges (3%), all in oxides.", "definitions": "Q is the mass-weighted distance along the straight line from the higher charge's minimum (x = 0) to the lower's (x = 1). A charge's relaxation energy is its energy at the other's structure above its own minimum. Its phonon energy is from the cell's curvature along Q about that minimum, and its Huang–Rhys factor counts the phonons in its relaxation. A barrier on the curves is the least classical energy at which the two states meet, with the carrier at its band's edge. Tunnelling or a crossing off the line can make a real activation energy far lower, and a repulsive centre's field adds to it. Marcus's is (released − λ)²/4λ, for the mean relaxation energy λ, where the two are within twofold. A capture is inverted if it releases more than the final charge's relaxation energy. Light's energies are vertical ones, between the level and that band's edge. They're given where they lie in the gap and both charges keep the carrier on the defect, and don't show that it glows. A width is at half height, for a Gaussian. It takes one vibration along the line for all those in the cell, and so is narrower than they would give wherever soft and stiff ones both take part. A cross-section is for direct capture by many phonons alone, into one final structure, and is the coefficient over √(3kT/m), with the density-of-states mass. It leaves out capture through excited or hydrogen-like states, other vibrations, Auger capture and light, so a real one can be far larger. The carrier is taken to be in its band, though many oxides trap holes by themselves. A host's atom between the sites, with an empty site beside it, has sometimes just swung aside by about 1 Å, with its bonds whole. A small v is a vacancy.", "notes_with_values_in_HSE06_unless_they_name_another_method": ["In this host HSE06 traps a hole with no defect, about 0.13 eV from its band's edge. So a defect binds one only by as much as its level is deeper than that.", "Some of these results are doubtful; see the notes after them."], "band_gap_eV": {"HSE06": 5.66, "DD-r²SCAN": 6.82, "HISS": 6.42, "r²SCAN": 4.67}, "level_above_valence_band_eV": {"HSE06": 0.26, "DD-r²SCAN": 1.02, "HISS": 0.71}, "distance_between_the_minima_u½Å": {"HSE06": 2.84, "DD-r²SCAN": 3.2, "HISS": 2.86}, "longest_move_of_an_atom_Å": {"HSE06": 0.19, "DD-r²SCAN": 0.18, "HISS": 0.21}, "part_of_each_relaxation_energy_from_ions_beyond_the_cell_eV": 0.29, "states": [{"charge": 2, "net_spin_μB": 1, "structure_in_HSE06": "One Ni lies on a 6-fold site of Y, with 6 O at 1.90 to 1.99 Å.", "relaxation_is_a_rough_one_from_an_extended_curve_in": "HSE06", "relaxation_energy_eV": {"HSE06": 0.9, "DD-r²SCAN": 0.81, "HISS": 0.94}, "phonon_energy_meV": {"HSE06": 30, "DD-r²SCAN": 22, "HISS": 30}, "Huang_Rhys_factor": {"HSE06": 24.0, "DD-r²SCAN": 27.0, "HISS": 26.0}}, {"charge": 1, "net_spin_μB": 0, "structure_in_HSE06": "One Ni lies on a 6-fold site of Y, with 6 O at 1.98 Å.", "relaxation_energy_eV": {"HSE06": 1.38, "DD-r²SCAN": 1.06, "HISS": 1.26}, "phonon_energy_meV": {"HSE06": 33, "DD-r²SCAN": 26, "HISS": 33}, "Huang_Rhys_factor": {"HSE06": 37.0, "DD-r²SCAN": 33.0, "HISS": 33.0}}], "electron_capture": {"reaction": "Ni_Y(+2) + e⁻ → Ni_Y(+1)", "centre": "attractive", "energy_released_eV": {"HSE06": 5.4, "DD-r²SCAN": 5.79, "HISS": 5.72}, "barrier_rests_on_an_extended_curve_in": "HSE06 and DD-r²SCAN", "barrier_on_the_curves_eV": {"DD-r²SCAN": "over 2.5", "HISS": "over 2.5"}, "Marcus's_barrier_eV": {"HSE06": "over 2.5", "DD-r²SCAN": "over 2.5", "HISS": "over 2.5"}, "emitted_light_eV": {"HSE06": 4.02, "DD-r²SCAN": 4.73, "HISS": 4.45}, "its_width_at_0_K_eV": {"HSE06": 0.6, "DD-r²SCAN": 0.48, "HISS": 0.53}, "absorbed_light_that_frees_the_carrier_eV": {"DD-r²SCAN": 6.6}, "doubts_on_the_cross_section": "In HSE06 the capture releases over three times its relaxation energy, where one vibration gives far too little, and other routes usually take over. An attractive centre often captures much faster through its hydrogen-like states.", "direct_multiphonon_cross_section_at_300_K_cm²": {"HSE06": "under 1e-24", "HISS": "under 1e-24"}, "in_HSE06": {"coupling_eV_per_u½Å": 0.0068, "coupling_taken_at": "Ni_Y(+2)", "Sommerfeld_factor_at_300_K": 18.0}}, "hole_capture": {"reaction": "Ni_Y(+1) + h⁺ → Ni_Y(+2)", "centre": "repulsive", "energy_released_eV": {"HSE06": 0.26, "DD-r²SCAN": 1.02, "HISS": 0.71}, "barrier_rests_on_an_extended_curve_in": "HISS", "barrier_on_the_curves_eV": {"DD-r²SCAN": 0.03, "HISS": 0.04}, "Marcus's_barrier_eV": {"HSE06": 0.17, "DD-r²SCAN": 0.0, "HISS": 0.04}, "emitted_light_eV": {"DD-r²SCAN": 0.22}, "absorbed_light_that_frees_the_carrier_eV": {"HSE06": 1.64, "DD-r²SCAN": 2.08, "HISS": 1.97}, "direct_multiphonon_cross_section_at_300_K_cm²": {"HSE06": 7.9e-21, "HISS": 7e-19}, "its_range_among_the_hybrids_in_decades": 1.9, "in_HSE06": {"coupling_eV_per_u½Å": 0.017, "coupling_taken_at": "Ni_Y(+2)", "Sommerfeld_factor_at_300_K": 0.00023, "coefficient_at_300_K_cm³_per_s": 5.4e-14, "cross_section_cm²": {"150 K": 3.2e-23, "450 K": 1e-19}, "its_activation_energy_near_300_K_eV": 0.18}}, "agreement_between_methods": {"the_level_lies": {"in the gap's lower half": "HSE06, DD-r²SCAN and HISS"}, "the_lower_barrier_on_the_curves_is": {"the hole's": "HSE06, DD-r²SCAN and HISS"}, "the_electron's_capture_is": {"inverted": "HSE06, DD-r²SCAN and HISS"}, "the_hole's_capture_is": {"not inverted": "HSE06 and HISS", "inverted": "DD-r²SCAN"}, "range_of_λ_among_the_hybrids_as_percent_of_its_mean": 19}, "atoms_in_HSE06": {"orbital_that_takes_the_carrier": "By Löwdin's projections at x = 0.5 and one k-point, which can make like atoms differ, it has 44% on O3 (mostly p) and 29% on O4 (mostly p), and 2% on the half of the atoms that is furthest from the defect.", "bonds_and_near_distances_that_change_most_Å_from_+2_to_+1": ["O3–O4 2.26 → 2.63", "Y5–O3 2.559 → 2.348", "Y4–O4 2.553 → 2.348", "Y2–O3 2.483 → 2.362", "Y1–O4 2.472 → 2.358", "Y3–O3 2.465 → 2.359", "Y3–O7 2.185 → 2.284"], "columns": "atom | place at x = 0, in Å from the defect's middle | move to x = 1, in Å | moments at x = 0 and 1, in μB | Bader charges likewise", "nearest_atoms": ["Ni1 | 0.00 0.00 0.00 | -0.09 0.00 0.09 | -0.15 0.00 | 1.59 1.58", "O1 | 0.74 -1.28 -1.19 | -0.02 -0.01 0.03 | 0.03 0.00 | -1.24 -1.28", "O2 | 1.23 1.24 -0.76 | -0.03 0.02 0.03 | 0.04 0.00 | -1.24 -1.28", "O3 | -0.87 1.12 1.29 | -0.04 0.17 0.06 | 0.54 0.00 | -0.96 -1.28", "O4 | -1.37 -1.06 0.93 | -0.02 -0.19 -0.02 | 0.40 0.00 | -1.07 -1.28", "O5 | 1.20 -0.81 1.33 | -0.04 0.00 0.06 | 0.02 0.00 | -1.26 -1.28", "O6 | -1.30 0.83 -1.25 | -0.04 -0.01 0.05 | 0.02 0.00 | -1.27 -1.28", "Y1 | -0.04 -2.58 2.35 | -0.03 -0.02 -0.03 | 0.01 0.00 | 2.23 2.23", "Y2 | -2.73 2.23 0.08 | 0.04 0.01 0.04 | 0.00 0.00 | 2.23 2.23", "Y3 | -2.42 -0.02 2.82 | 0.10 -0.01 -0.13 | 0.00 0.00 | 2.22 2.23", "Y4 | -2.77 -2.99 0.03 | 0.05 0.01 0.02 | 0.01 0.00 | 2.23 2.23", "Y5 | -0.02 2.66 3.15 | -0.02 -0.03 -0.08 | 0.01 0.00 | 2.22 2.23", "O7 | -4.02 -1.05 3.91 | 0.02 0.01 -0.03 | 0.00 0.00 | -1.48 -1.49"]}, "curves_in_HSE06": {"columns": "x | Q in u½Å | the cell's energy in eV above its own minimum, of Ni_Y(+2) | of Ni_Y(+1). Brackets mark a point that the curve leaves out, as one charge's electrons are changing their state there or before it, and a dash one that wasn't obtained.", "points": ["-1.57 | -4.45 | 1.902 | (6.499)", "-1.19 | -3.37 | 1.422 | (5.172)", "-0.81 | -2.29 | 0.620 | 3.621", "-0.42 | -1.20 | 0.162 | 2.232", "0.00 | 0.00 | 0.000 | 1.089", "0.25 | 0.71 | 0.050 | 0.609", "0.50 | 1.42 | 0.186 | 0.270", "0.75 | 2.13 | 0.365 | 0.067", "1.00 | 2.84 | (0.489) | 0.000", "1.36 | 3.87 | (0.655) | 0.141", "1.74 | 4.95 | – | 0.604", "2.13 | 6.04 | – | 1.409", "2.52 | 7.16 | – | 2.614"]}, "host_crystal": {"primitive_cell_Å": ["5.3045 5.3045 5.3045", "5.3045 -5.3045 -5.3045", "-5.3045 5.3045 -5.3045"], "supercell_matrix": [[-1, 1, 0], [0, -1, 1], [1, 2, 1]], "nearest_image_Å": 15, "means_over_directions_in_r²SCAN": {"optical_permittivity": 3.75, "static_permittivity": 12.8, "mean_longitudinal_optical_phonon_meV": 74}, "masses_of_one_band_and_valley_in_HSE06": {"electron": {"density_of_states": 0.52, "harmonic_mean": 0.52}, "hole": {"density_of_states": 2.9, "harmonic_mean": 2.5}}}, "notes_on_the_results": {"notes_with_values_in_HSE06_unless_they_name_another_method": ["This Ni_Y(+2) lies 0.04 eV above the lowest that was found at that charge, which lies on site 2 of Y's 2 kinds (6 O at a mean 2.28 Å in the crystal) and has a net spin of 5 μB against this one's 1. The level between the two charges' lowest states, which needs a change of site, is at 0.30 eV from the valence band's edge.", "The search for starts, in HSE06 or r²SCAN, met a state well under its own lowest Ni_Y(+2), at this charge or another, in which the host had rearranged further or another defect had formed. That state wasn't taken as a start.", "When the lowest Ni_Y(+2) was given an electron, it relaxed to a state 0.27 eV above the lowest Ni_Y(+1), which lies on site 1 of Y's 2 kinds (6 O at a mean 2.28 Å in the crystal) and has a net spin of 0 μB against this one's 4.", "One carrier changes the net spin by only 1 μB, so no single capture joins the two charges' lowest states.", "In DD-r²SCAN an atom ended over 0.25 Å from its start, so the values are for another structure than HSE06's.", "In DD-r²SCAN the carrier moves to other atoms on the way to the valence band, and the curves follow it. Its first orbital might give a lower barrier.", "In HISS the carrier changes its orbital on the defect between the minima. The curves keep to one orbital, so barriers beyond that change are less sure.", "In r²SCAN a carrier spread over the cell on relaxing, so there are no values.", "With no defect, this host traps two holes in HSE06 as an O–O bond, and this level is little deeper than that, if at all. "]}, "run_times": ["HSE06 relaxation and search for lower electronic states in our DFT code, 4 runs (160 atoms): 37 to 87 s each on one H100.", "HSE06 in our DFT code: both charges' relaxations, the points of both curves, and the searches for lower electronic states (160 atoms): 426 s on one H100.", "HSE06 relaxation of the perfect supercell, and band edges in the primitive cell, in our DFT code (160 atoms): 20 s on one H200.", "HSE06 electron–phonon couplings with the band edges in our DFT code (160 atoms): 227 s on one H100.", "DD-r²SCAN in our DFT code: both charges' relaxations, the points of both curves, and the searches for lower electronic states (160 atoms): 838 s on one H100.", "DD-r²SCAN relaxation of the perfect supercell, and band edges in the primitive cell, in our DFT code (160 atoms): 20 s on one H200.", "HISS in our DFT code: both charges' relaxations, the points of both curves, and the searches for lower electronic states (160 atoms): 612 s on one H100.", "HISS relaxation of the perfect supercell, and band edges in the primitive cell, in our DFT code (160 atoms): 37 s on one H200.", "r²SCAN in our DFT code: both charges' relaxations, the points of both curves, and the searches for lower electronic states (160 atoms): 1,634 s on 32 vCPUs (AMD EPYC 9755).", "r²SCAN relaxation of the perfect supercell, and band edges in the primitive cell, in our DFT code (160 atoms): 18 s on 32 vCPUs (AMD EPYC)."]}